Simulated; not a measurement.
{"title": "H₂O breaking the last Si–N back bond of (*N)Si(OH)₃, with a neighbouring group of the surface as the proton's relay, on amorphous Si₃N₄ with 4.3 NH₂ and 4.3 NH per nm² (after 2 H₂O), at site 1", "sort": "cleavage of the last back bond", "process": "chemical etching, by neutral molecules or atoms in a vacuum, with no ions, light or solvent", "equation": "(*N)Si(OH)₃ + H₂O(g) → *NH + Si(OH)₄(g)", "notation": "A star marks an atom that is bound to the rest of the solid, a dot a dangling bond, and (g) one molecule or atom in the gas.", "surface": "amorphous Si₃N₄ with 4.3 NH₂ and 4.3 NH per nm². On the reacting Si atom, OH took the place of NH₂. The surface had already been through (*N)₃Si(OH) + H₂O(g) → (*N)₂Si(OH)₂ + *NH. Then came (*N)₂Si(OH)₂ + H₂O(g) → (*N)Si(OH)₃ + *NH. Each earlier step gave the lowest such product that a search found, whatever its barrier. The values are those of this slab's site 1 alone, and a glass's other sites can differ widely, even with the same formula.", "molecules": ["H₂O, water"], "series": [{"series": "A molecule breaks one of a surface atom's bonds (the etchant: H₂O; the surface: amorphous Si₃N₄ with 4.3 NH₂ and 4.3 NH per nm²; the site: 1; the bond: to *N (a back bond); the atom's end groups: (OH)₃; the atom's bonds to the solid: 1; the earlier steps: 2 × H₂O)", "what_changes": "the proton's relay", "here": "a group of the surface"}, {"series": "A molecule breaks one of a surface atom's bonds (the etchant: H₂O; the proton's relay: a group of the surface; the atom's end groups: (OH)₃; the atom's bonds to the solid: 1; the earlier steps: 2 × H₂O; the kind of bond: one to the solid)", "what_changes": "the surface and its site", "here": "amorphous Si₃N₄ with 4.3 NH₂ and 4.3 NH per nm²; site 1; (*N)Si(OH)₃; bond to *N (a back bond)"}, {"series": "A molecule breaks one of a surface atom's bonds (the etchant: H₂O; the proton's relay: a group of the surface; the surface: amorphous Si₃N₄ with 4.3 NH₂ and 4.3 NH per nm²; the site: 1; the atom's end groups at first: (OH); the kind of bond: one to the solid; the earlier steps' gas: H₂O)", "what_changes": "the number of earlier steps on that atom", "here": "2, (*N)Si(OH)₃, bond to *N (a back bond)"}], "method": {"slab": "The slab was cut from a glass that learned NEP potentials quenched from the melt, and that r²SCAN+rVV10 relaxed to zero stress. Its lower part is held, and the cut bonds there are capped with H. The learned PET-MAD-S 1.6 annealed both the glass and the slab's top, and r²SCAN+rVV10 then chose among several forms. For this record DFT relaxed all but the 39 held atoms of the slab's 110 (Si₃₁N₄₅H₃₁O₃), in a periodic cell of 10.73 by 10.87 Å at 87° (1.16 nm²) that is 25 Å high. The cell's sides and the held atoms' places were set beforehand, with our DFT code, another plane-wave PAW code.", "dft": "Plane-wave PAW DFT in VASP 6.6.1, with a cutoff of 500 eV, the Γ point alone, Gaussian smearing of 0.01 eV and a dipole correction. Each gas is one molecule in a box, at the same cutoff. The PAW datasets are VASP's H_GW, N_GW_new, O_GW_new and Si, whose projectors are applied in real space on slabs. Structures were converged on r²SCAN+rVV10's own forces, to 0.03 eV/Å unless a doubt says otherwise, by our optimiser, in which a learned potential only chooses the next point. Each energy is then a single point from a fresh start, with its total moment held at a whole number. Where a closed shell on a slab had orbitals that polarise easily, or a narrow gap, a start with opposed moments was tried too, and a triplet if that won, if the gap was narrow or, in r²SCAN+rVV10, if one atom had filled and empty levels close together. A molecule with a small gap was tried at other total moments. Other methods began from r²SCAN+rVV10's moments, and on a slab kept an open shell's total. The lowest state is given, and that search can miss a lower one. The values in HSE06-D3(BJ), rev-vdW-DF2 and RPBE are such single points on r²SCAN+rVV10's structures, and not those methods' own minima or saddles. RPBE has no dispersion term, so can put a state that dispersion binds, as it does a large adsorbed molecule, far too high. Short launches in RPBE start each run, seed its spins, and print the charges of r²SCAN+rVV10's orbitals, which they then hold still. Their energies and forces, of which VASP can warn, aren't used. HSE06's exact exchange is on VASP's coarser grid (PRECFOCK = Fast), which by an estimate puts about 1% of such cases off by 0.02 to 0.05 eV, or over 10% of a small value.", "search": "Paths were searched with the potential PET-MAD (PET-MAD-S 1.6, learned from r²SCAN without spin), with D3(BJ) added. From 1 choice of reacting atoms it relaxed 287 poses with the bonds half made, tried to climb from 15 of them to saddles, and drove the bonds from 78 other starts, and found 3 paths, repeats included. 3 of the lowest paths were then tried in DFT. The record gives one that runs downhill from the gas if there is one, and otherwise the lowest, preferring those without side reactions. Each saddle has a negative curvature in DFT, and was followed down on both sides. A lower path, or another reaction altogether, may exist. Any barrier between the gas and the path's start wasn't searched for in DFT. Beside those counts, a second search from 21 new starts, with another learned potential, offered DFT no further path. The lowest product was also sought by a second search, from new starts. Paths were only sought at the bonds that have a relay nearby, but products at any of the site's like bonds. DFT also relaxed an adsorbed form that an earlier search had met on this surface, for this step or another. That gave the adsorbed complex.", "zero_point_terms": "They are harmonic, from the vibrations of 16 atoms at and around the reacting bonds, with all the others held. DFT's are from central differences of 0.03 Å, which soften the turning of an X–H, so that a free H₂'s or HF's reads up to about 200i cm⁻¹. "}, "known_errors": ["Where 17 saddles from the same search were set against experiments, mostly for small molecules on silicon and metals, r²SCAN+rVV10's energy from the gas was off by 0.38 eV on average (70% of their mean size), and too low in 16. Against seven measured activation energies of eliminations from silanes, halodisilanes and germanes in the gas, r²SCAN+rVV10 with zero-point terms was off by 0.18 eV on average (8%), and missed our mark on the changes between like reactions (0.28 eV off, or about 100% of their mean size). On those molecules ωB97M-V (7%) and CCSD(T) (5%) met our marks. The highest step of one atom's removal didn't predict the measured activation energies of eight whole etches of Si and SiO₂, and missed our mark. Three of those, all by halogens or their atoms, had a stage for which no path to a stable product was found, and the other five were off by 0.8 eV on average (about 80%). These checks, and any counts of repeated searches, are from calculations in our DFT code, another code. The quickest 26 of 28 steps that were searched afresh in both codes had the same sort of outcome, though in one a search found only a part of the path. Their r²SCAN+rVV10 barriers and other energies differed by a mean 0.018 eV (under 2%), and by at most 0.05 eV but for two reaction energies (0.13 and 0.28 eV), whose searches probably found different products. The other 2 weren't compared.", "In a random 44 steps with a whole barrier, a harder search from another seed moved that by a mean 0.04 eV (3%), and lowered no highest saddle by over 0.05 eV, but in two it found only a barrier 0.3 or 0.5 eV (5 or 48%) higher. Of eight with a partial or stray path, it lowered one by 1.05 eV (75% of those barriers' mean). Of 11 with no barrier, it gave a saddle in one. ", "Energies are electronic ones, extrapolated to no smearing, with no zero-point, thermal or entropy terms and no spin–orbit coupling. They hold for this slab and coverage, and the slab's size wasn't varied for this case.", "A surface that earlier steps prepared may not be in its lowest form. "], "doubts": ["This is one patch of 1.2 nm² of one glass, whose sites differ from each other and from other patches'. Its top has tetrahedra that share an edge, which may be unusually reactive.", "Some of these results are doubtful; see the notes after them."], "reacting_bonds": {"mechanism_searched": "The reacting Si atom gains OH, and the N atom from which it parts gains H. The proton goes by way of a neighbouring group of the surface, which takes it and gives up one of its own.", "site_and_mechanism": "by a relay", "bonds_to_form": ["Si71–O111", "N72–H112", "N70–H90"], "bonds_to_break": ["O111–H112", "N72–H90", "Si71–N70"]}, "outcome": "Three saddles were found on the path.", "values": [{"quantity": "barrier", "definition": "The energy of saddle 2 less that of the adsorbed complex. It's the path's largest rise from a minimum to a later saddle. The path itself starts 0.16 eV above the latter, and no barrier between those two was calculated.", "eV": {"r²SCAN+rVV10": 3.75, "HSE06-D3(BJ)": 3.86, "rev-vdW-DF2": 3.63, "RPBE": 3.87}, "agreement": "The slab's 3 methods with dispersion span 0.23 eV, or 6% of r²SCAN+rVV10's value.", "zero_point_term_to_add_eV": {"r²SCAN+rVV10": -0.15}}, {"quantity": "saddle's energy from the gas", "definition": "The energy of saddle 2 less that of the reactants apart. It's negative where the saddle lies below the gas's level.", "eV": {"r²SCAN+rVV10": 3.06, "HSE06-D3(BJ)": 3.25, "rev-vdW-DF2": 3.04, "RPBE": 3.73}, "agreement": "The slab's 3 methods with dispersion agree on the sign, and span 0.21 eV, or 7% of r²SCAN+rVV10's value. RPBE, without dispersion, has the same sign as r²SCAN+rVV10.", "zero_point_term_to_add_eV": {"r²SCAN+rVV10": -0.04}}, {"quantity": "reverse barrier", "definition": "The energy of saddle 2 less that of the path's end. It's the largest such rise on the way back from the path's end.", "eV": {"r²SCAN+rVV10": 3.51, "HSE06-D3(BJ)": 3.55, "rev-vdW-DF2": 3.41, "RPBE": 3.95}, "agreement": "The slab's 3 methods with dispersion span 0.14 eV, or 4% of r²SCAN+rVV10's value.", "zero_point_term_to_add_eV": {"r²SCAN+rVV10": -0.09}}, {"quantity": "adsorption energy", "definition": "The energy of the adsorbed complex less that of the reactants apart. It's negative where the gas binds, before it reacts. Only places near the reacting sites were searched.", "eV": {"r²SCAN+rVV10": -0.69, "HSE06-D3(BJ)": -0.61, "rev-vdW-DF2": -0.6, "RPBE": -0.14}, "agreement": "The slab's 3 methods with dispersion agree on the sign, and span 0.09 eV, or 13% of r²SCAN+rVV10's value. RPBE, without dispersion, has the same sign as r²SCAN+rVV10.", "zero_point_term_to_add_eV": {"r²SCAN+rVV10": 0.11}}, {"quantity": "reaction energy", "definition": "The energy of the products apart less that of the reactants apart. It's negative where the step releases energy. The surface after was relaxed from this path's end, and may not be in its lowest form.", "eV": {"r²SCAN+rVV10": 0.73, "HSE06-D3(BJ)": 0.91, "rev-vdW-DF2": 0.74, "RPBE": 0.17}, "agreement": "The slab's 3 methods with dispersion agree on the sign, and span 0.18 eV, or 25% of r²SCAN+rVV10's value. RPBE, without dispersion, has the same sign as r²SCAN+rVV10.", "zero_point_term_to_add_eV": {"r²SCAN+rVV10": -0.01}}, {"quantity": "reaction energy to the lowest product found", "definition": "The same equation's energy, to the lowest product of a separate search over sites and conformers, which a learned potential proposed and DFT relaxed. No path to that product was calculated. This case's series take this value. Its route or site: by a relay. In it N70 is bonded to H90, Si69 and Si60; N72 is bonded to H112, Si69 and Si59; H90 is bonded to N70; H112 is bonded to N72.", "eV": {"r²SCAN+rVV10": 0.51, "HSE06-D3(BJ)": 0.66, "rev-vdW-DF2": 0.54, "RPBE": -0.01}, "agreement": "The slab's 3 methods with dispersion agree on the sign, and span 0.15 eV, or 29% of r²SCAN+rVV10's value."}, {"quantity": "reaction energy before anything leaves", "definition": "The energy of the path's end less that of the reactants apart.", "eV": {"r²SCAN+rVV10": -0.45, "HSE06-D3(BJ)": -0.3, "rev-vdW-DF2": -0.38, "RPBE": -0.22}, "agreement": "The slab's 3 methods with dispersion agree on the sign, and span 0.15 eV, or 33% of r²SCAN+rVV10's value. RPBE, without dispersion, has the same sign as r²SCAN+rVV10.", "zero_point_term_to_add_eV": {"r²SCAN+rVV10": 0.05}}, {"quantity": "desorption energy of what leaves", "definition": "The energy of the products apart less that of the path's end. It includes the surface's relaxation afterwards, and no barrier to it was searched for. In r²SCAN+rVV10 its surface after the step lies 0.23 eV above the lowest product found, so a better way to the gas may need up to that much less.", "eV": {"r²SCAN+rVV10": 1.18, "HSE06-D3(BJ)": 1.21, "rev-vdW-DF2": 1.12, "RPBE": 0.38}, "agreement": "The slab's 3 methods with dispersion agree on the sign, and span 0.09 eV, or 8% of r²SCAN+rVV10's value. RPBE, without dispersion, has the same sign as r²SCAN+rVV10.", "zero_point_term_to_add_eV": {"r²SCAN+rVV10": -0.06}}], "rate_constants": {"about": "log₁₀ of rates in s⁻¹ over one saddle at one site, by harmonic transition-state theory. Each takes its method's energies, and r²SCAN+rVV10's quantum vibrations of the atoms that the zero-point terms cover, with those under 50 cm⁻¹ raised to that. The spread is that of the methods with dispersion. It isn't the whole error, since tunnelling, other paths, anharmonic motion and the other atoms' entropy are left out. None is given where a barrier is too low for the theory, or from a molecule that the method binds by under 3kT. They haven't been checked against measurements, and aren't rates of growth or etching.", "tables": [{"of": "From the gas over saddle 2. It's for a free site and an ideal gas at 1 Torr, and holds while adsorbed molecules mostly desorb again. None is given where they would mostly fill the site. ", "rates": [{"celsius": 25, "log10_per_second": {"r²SCAN+rVV10": -48.9, "HSE06-D3(BJ)": -52.1, "rev-vdW-DF2": -48.4, "RPBE": -60.2}, "spread_in_decades": 3.7}, {"celsius": 250, "log10_per_second": {"r²SCAN+rVV10": -27.0, "HSE06-D3(BJ)": -28.9, "rev-vdW-DF2": -26.8, "RPBE": -33.5}, "spread_in_decades": 2.1}, {"celsius": 600, "log10_per_second": {"r²SCAN+rVV10": -15.2, "HSE06-D3(BJ)": -16.3, "rev-vdW-DF2": -15.0, "RPBE": -19.1}, "spread_in_decades": 1.3}]}, {"of": "From the adsorbed complex over saddle 2. The molecule can desorb instead, so this doesn't rank gases by how readily they react. ", "rates": [{"celsius": 25, "log10_per_second": {"r²SCAN+rVV10": -48.6, "HSE06-D3(BJ)": -50.5, "rev-vdW-DF2": -46.6, "RPBE": null}, "spread_in_decades": 3.9}, {"celsius": 250, "log10_per_second": {"r²SCAN+rVV10": -22.3, "HSE06-D3(BJ)": -23.4, "rev-vdW-DF2": -21.2, "RPBE": null}, "spread_in_decades": 2.2}, {"celsius": 600, "log10_per_second": {"r²SCAN+rVV10": -8.2, "HSE06-D3(BJ)": -8.9, "rev-vdW-DF2": -7.6, "RPBE": null}, "spread_in_decades": 1.3}]}, {"of": "Backwards from the path's end over saddle 2. The molecule can desorb instead, so this doesn't rank gases by how readily they react. ", "rates": [{"celsius": 25, "log10_per_second": {"r²SCAN+rVV10": -46.1, "HSE06-D3(BJ)": -46.9, "rev-vdW-DF2": -44.5, "RPBE": -53.6}, "spread_in_decades": 2.4}, {"celsius": 250, "log10_per_second": {"r²SCAN+rVV10": -21.2, "HSE06-D3(BJ)": -21.7, "rev-vdW-DF2": -20.3, "RPBE": -25.5}, "spread_in_decades": 1.4}, {"celsius": 600, "log10_per_second": {"r²SCAN+rVV10": -8.0, "HSE06-D3(BJ)": -8.2, "rev-vdW-DF2": -7.4, "RPBE": -10.5}, "spread_in_decades": 0.8}]}]}, "states": {"about": "All of these are r²SCAN+rVV10's, unless a key names another method. An atom's number is its place in the cell, and a bonded neighbour is any atom within about 1.3 times the sum of the covalent radii, which at a saddle can be a mere contact. Energies count from the surface before the step, with any arriving gas far away. An imaginary wavenumber is from DFT's curvature along a direction that the optimiser's model gave, so its size is roughly a lower limit. Stiff vibrations are the harmonic ones above 1300 cm⁻¹, of the atoms around the reacting bonds alone. A slab's gap and edges are those of the whole thin slab at its k-points, surface states and underside included, so they aren't the material's own. Where a molecule has no bound empty level, its LUMO is a state of its box. The dipole is the whole cell's, and is positive where its positive end is on top. Bader's charges are from VASP's smooth valence density, in basins that critic2 found, and in tests lay up to 0.23 e from those of our DFT code (about 6% of Si's, and 10% of H's). ", "in_order": [{"state": "the surface before the step", "is": "a minimum", "lengths_Å": {"N70–H90": 3.52, "N72–H90": 1.01, "Si71–N70": 1.71}, "stiff_vibrations_per_cm": [3238, 3497, 3521, 3847], "bonded_neighbours_Å": {"N70": "Si69 1.71, Si71 1.71, Si60 1.75", "Si71": "O108 1.63, O105 1.64, O103 1.64, N70 1.71", "N72": "H90 1.01, Si69 1.77, Si59 1.77", "H90": "N72 1.01"}, "bader_charges_e": {"N70": -2.32, "Si71": 3.2, "N72": -1.96, "H90": 0.44}, "gap_eV": {"r²SCAN+rVV10": 3.98, "HSE06-D3(BJ)": 4.67}, "band_edges_from_the_vacuum_eV": {"r²SCAN+rVV10": {"highest_filled": -5.04, "lowest_empty": -1.06}, "HSE06-D3(BJ)": {"highest_filled": -5.7, "lowest_empty": -1.03}}, "dipole_e_Å": 0.16}, {"state": "the arriving gas", "is": "a molecule of H₂O", "lengths_Å": {"O111–H112": 0.96}, "stiff_vibrations_per_cm": [1629, 3778, 3882], "bonded_neighbours_Å": {"O111": "H112 0.96, H113 0.96", "H112": "O111 0.96"}, "bader_charges_e": {"O111": -1.25, "H112": 0.62}, "homo_lumo_gap_eV": {"r²SCAN+rVV10": 7.19, "HSE06-D3(BJ)": 7.95}}, {"state": "the adsorbed complex", "is": "a minimum off the path, the lowest that was found with the gas whole, which may lie at another site", "energy_eV": -0.69, "lengths_Å": {"O111–H112": 0.98, "H112–O103": 1.83, "O111–H87": 2.19}, "stiff_vibrations_per_cm": [1667, 3138, 3426, 3522, 3526, 3715, 3832], "bonded_neighbours_Å": {"H87": "N68 1.01", "O103": "H104 0.96, Si71 1.66", "O111": "H113 0.97, H112 0.98", "H112": "O111 0.98"}, "bader_charges_e": {"H87": 0.48, "O103": -1.46, "O111": -1.33, "H112": 0.67, "sum over the atoms from the gas": -0.03}, "gap_eV": {"r²SCAN+rVV10": 3.99, "HSE06-D3(BJ)": 4.69}, "dipole_e_Å": 0.18}, {"state": "the path's start", "is": "a minimum", "energy_eV": -0.53, "lengths_Å": {"Si71–O111": 3.89, "N72–H112": 1.75, "N70–H90": 3.55, "O111–H112": 1.0, "N72–H90": 1.02, "Si71–N70": 1.72}}, {"state": "saddle 1", "is": "a saddle", "energy_eV": 0.35, "lengths_Å": {"Si71–O111": 1.93, "N72–H112": 1.26, "N70–H90": 3.58, "O111–H112": 1.23, "N72–H90": 1.02, "Si71–N70": 1.78}, "angles_deg": {"H112–O111–Si71": 118, "N70–Si71–O111": 93, "O111–H112–N72": 164, "H90–N72–H112": 106, "N72–H90–N70": 48, "Si71–N70–H90": 98}, "imaginary_wavenumber_per_cm": 563, "stiff_vibrations_per_cm": [1425, 1681, 3408, 3565, 3777, 3805, 3824], "bonded_neighbours_Å": {"N70": "Si69 1.71, Si60 1.76, Si71 1.78", "Si71": "O103 1.68, O105 1.69, O108 1.71, O111 1.93, N70 1.78", "N72": "H90 1.02, H112 1.26, Si59 1.81, Si69 1.83", "H90": "N72 1.02", "O111": "H113 0.96, H112 1.23, Si71 1.93", "H112": "O111 1.23, N72 1.26"}, "bader_charges_e": {"N70": -2.3, "Si71": 3.2, "N72": -1.88, "H90": 0.46, "O111": -1.38, "H112": 0.59}, "gap_eV": {"r²SCAN+rVV10": 3.97, "HSE06-D3(BJ)": 4.66}, "dipole_e_Å": 0.08}, {"state": "intermediate 1", "is": "a minimum", "energy_eV": -0.09, "lengths_Å": {"Si71–O111": 1.68, "N72–H112": 1.03, "N70–H90": 3.46, "O111–H112": 2.71, "N72–H90": 1.02, "Si71–N70": 1.76}}, {"state": "saddle 2", "is": "a saddle", "energy_eV": 3.06, "lengths_Å": {"Si71–O111": 1.66, "N72–H112": 1.03, "N70–H90": 1.34, "O111–H112": 3.14, "N72–H90": 1.47, "Si71–N70": 1.84}, "angles_deg": {"H112–O111–Si71": 76, "N70–Si71–O111": 115, "O111–H112–N72": 105, "H90–N72–H112": 88, "N72–H90–N70": 132, "Si71–N70–H90": 93}, "imaginary_wavenumber_per_cm": 1591, "stiff_vibrations_per_cm": [1647, 3362, 3784, 3789, 3791, 3825], "bonded_neighbours_Å": {"N70": "H90 1.34, Si69 1.73, Si60 1.79, Si71 1.84", "Si71": "O111 1.66, O108 1.69, O105 1.77, O103 1.77, N70 1.84", "N72": "H112 1.03, Si59 1.79, Si69 1.97", "H90": "N70 1.34, Si69 1.76", "O111": "H113 0.96, Si71 1.66", "H112": "N72 1.03"}, "bader_charges_e": {"N70": -2.15, "Si71": 3.21, "N72": -1.82, "H90": 0.46, "O111": -1.46, "H112": 0.43}, "gap_eV": {"r²SCAN+rVV10": 4.08, "HSE06-D3(BJ)": 4.86}, "dipole_e_Å": -0.05, "other_bonds_since_the_reactants": "N39–Si69 and Si69–H90 formed"}, {"state": "intermediate 2", "is": "a minimum", "energy_eV": 0.83, "lengths_Å": {"Si71–O111": 1.67, "N72–H112": 1.02, "N70–H90": 1.03, "O111–H112": 2.84, "N72–H90": 3.29, "Si71–N70": 1.9}}, {"state": "saddle 3", "is": "a saddle", "energy_eV": 0.91, "lengths_Å": {"Si71–O111": 1.67, "N72–H112": 1.02, "N70–H90": 1.03, "O111–H112": 3.45, "N72–H90": 3.28, "Si71–N70": 2.1}, "angles_deg": {"H112–O111–Si71": 75, "N70–Si71–O111": 136, "O111–H112–N72": 137, "H90–N72–H112": 87, "N72–H90–N70": 68, "Si71–N70–H90": 89}, "stiff_vibrations_per_cm": [3270, 3327, 3500, 3768, 3798, 3824], "bonded_neighbours_Å": {"N70": "H90 1.03, Si69 1.76, Si60 1.85, Si71 2.10", "Si71": "O108 1.65, O111 1.67, O105 1.72, O103 1.73, N70 2.10", "N72": "H112 1.02, Si69 1.77, Si59 1.77", "H90": "N70 1.03", "O111": "H113 0.96, Si71 1.67", "H112": "N72 1.02"}, "bader_charges_e": {"N70": -2.01, "Si71": 3.19, "N72": -1.96, "H90": 0.48, "O111": -1.46, "H112": 0.45}, "gap_eV": {"r²SCAN+rVV10": 4.0, "HSE06-D3(BJ)": 4.76}, "dipole_e_Å": -0.11}, {"state": "the path's end", "is": "a minimum", "energy_eV": -0.45, "lengths_Å": {"Si71–O111": 1.64, "N72–H112": 1.01, "N70–H90": 1.01, "O111–H112": 5.7, "N72–H90": 3.27, "Si71–N70": 3.82}, "stiff_vibrations_per_cm": [2886, 3139, 3532, 3542, 3854, 3874], "bonded_neighbours_Å": {"N70": "H90 1.01, Si69 1.70, Si60 1.74", "Si71": "O105 1.62, O108 1.63, O111 1.64, O103 1.65", "N72": "H112 1.01, Si69 1.77, Si59 1.77", "H90": "N70 1.01", "O111": "H113 0.96, Si71 1.64", "H112": "N72 1.01"}, "bader_charges_e": {"N70": -2.04, "Si71": 3.22, "N72": -1.97, "H90": 0.51, "O111": -1.47, "H112": 0.44}, "gap_eV": {"r²SCAN+rVV10": 3.85, "HSE06-D3(BJ)": 4.5}, "dipole_e_Å": 0.22}, {"state": "the surface after the step", "is": "a minimum", "lengths_Å": {"N72–H112": 1.01, "N70–H90": 1.01, "N72–H90": 3.26}, "stiff_vibrations_per_cm": [3549, 3550], "bonded_neighbours_Å": {"N70": "H90 1.01, Si69 1.71, Si60 1.76", "N72": "H112 1.01, Si69 1.77, Si59 1.78", "H90": "N70 1.01", "H112": "N72 1.01"}, "bader_charges_e": {"N70": -1.99, "N72": -1.95, "H90": 0.45, "H112": 0.42}, "gap_eV": {"r²SCAN+rVV10": 3.66, "HSE06-D3(BJ)": 4.22}, "band_edges_from_the_vacuum_eV": {"r²SCAN+rVV10": {"highest_filled": -4.41, "lowest_empty": -0.75}, "HSE06-D3(BJ)": {"highest_filled": -5.06, "lowest_empty": -0.85}}, "dipole_e_Å": 0.57}, {"state": "the leaving gas", "is": "a molecule of SiH₄O₄", "lengths_Å": {"Si71–O111": 1.63}, "stiff_vibrations_per_cm": [3851, 3854, 3857, 3858], "bonded_neighbours_Å": {"Si71": "O103 1.63, O111 1.63, O108 1.63, O105 1.63", "O111": "H113 0.96, Si71 1.63"}, "bader_charges_e": {"Si71": 3.23, "O111": -1.46}, "homo_lumo_gap_eV": {"r²SCAN+rVV10": 7.22, "HSE06-D3(BJ)": 7.95}}]}, "structures": {"about": "Positions in Å of the reacting groups and the atoms that hold them, with the vacuum along +z. The minima and saddles are r²SCAN+rVV10's. The slab is periodic in its plane, so two bonded atoms may be printed a cell apart.", "the path's start": "Si59 -0.08 8.59 12.45; Si60 4.48 10.64 12.26; Si69 2.21 9.33 12.90; N70 3.27 10.52 13.54; Si71 3.03 11.40 15.00; N72 0.91 8.70 13.94; H90 1.10 7.87 14.49; O103 3.48 10.41 16.23; H104 3.38 10.79 17.11; O105 1.50 11.94 15.15; H107 0.74 11.36 15.36; O108 3.98 12.73 15.02; H110 3.67 13.31 14.29; O111 -0.69 10.36 15.43; H112 -0.14 9.68 14.94; H113 -0.80 10.00 16.32", "saddle 1": "Si59 -0.09 8.59 12.46; Si60 4.44 10.65 12.31; Si69 2.24 9.32 12.84; N70 3.23 10.50 13.58; Si71 3.00 11.32 15.15; N72 0.98 8.55 13.92; H90 1.22 7.60 14.21; O103 3.86 10.70 16.45; H104 4.60 11.28 16.64; O105 1.67 12.37 15.12; H107 0.91 11.94 15.52; O108 4.12 12.59 14.95; H110 3.77 13.23 14.30; O111 1.70 10.03 15.76; H112 1.19 9.29 14.92; H113 2.12 9.52 16.46", "saddle 2": "Si59 0.00 8.66 12.42; Si60 4.59 10.61 12.38; Si69 2.30 9.61 12.31; N70 3.22 10.46 13.51; Si71 3.40 11.36 15.10; N72 1.12 8.99 13.78; H90 2.48 9.49 14.07; O103 5.05 10.73 15.08; H104 5.65 11.36 15.50; O105 1.76 11.95 14.81; H107 1.34 12.25 15.62; O108 4.03 12.91 15.28; H110 3.35 13.58 15.21; O111 2.91 10.51 16.45; H112 0.75 9.82 14.27; H113 3.63 10.02 16.84", "saddle 3": "Si59 -0.08 8.60 12.50; Si60 4.50 10.63 12.23; Si69 2.19 9.25 12.94; N70 3.37 10.34 13.66; Si71 3.02 11.52 15.36; N72 0.94 8.51 13.95; H90 3.96 9.74 14.24; O103 4.43 10.70 15.92; H104 5.22 11.17 15.63; O105 1.47 11.68 14.63; H107 0.86 11.92 15.33; O108 3.73 12.97 15.03; H110 3.34 13.38 14.22; O111 2.27 11.33 16.84; H112 0.69 9.09 14.74; H113 2.90 11.10 17.53", "the path's end": "Si59 -0.09 8.60 12.48; Si60 4.46 10.64 12.27; Si69 2.19 9.31 12.92; N70 3.22 10.53 13.49; Si71 2.56 13.11 16.23; N72 0.93 8.58 13.93; H90 3.32 10.75 14.47; O103 2.06 11.54 16.17; H104 1.83 11.17 17.03; O105 1.34 14.11 15.86; H107 1.57 14.84 15.20; O108 3.79 13.30 15.18; H110 3.49 13.42 14.24; O111 3.08 13.31 17.77; H112 0.67 9.12 14.76; H113 3.05 14.20 18.11"}, "notes_on_the_results": {"doubts": ["Another proposed path, which might be lower, came to nothing in DFT. It reacted in another way first."]}, "run_times": ["relaxations with the learned potential PET-MAD and D3(BJ), 2 runs (104 to 110 atoms): 159 to 569 s each on 8 vCPUs (AMD EPYC).", "r²SCAN+rVV10 relaxation in VASP, with the learned potential PET-MAD choosing the steps, 21 runs (104 to 113 atoms): 166 to 620 s each on 32 vCPUs (AMD EPYC, Intel Xeon).", "r²SCAN+rVV10 single point in VASP, after a rough start in RPBE, 28 runs (104 to 113 atoms): 155 to 316 s each on 32 vCPUs (AMD EPYC, Intel Xeon).", "search for the lowest product with the learned potential PET-MAD and D3(BJ), 4 runs (107 to 113 atoms): 458 to 1,192 s each on 16 vCPUs (AMD EPYC).", "r²SCAN+rVV10 relaxation of a molecule in VASP, with the learned potential PET-MAD choosing the steps, 4 runs (3 to 9 atoms): 79 to 365 s each on 8 vCPUs (AMD EPYC).", "r²SCAN+rVV10 single point of a molecule in VASP, after a rough start in RPBE, 4 runs (3 to 9 atoms): 91 to 159 s each on 8 vCPUs (AMD EPYC).", "search for the step's paths with the learned potential PET-MAD and D3(BJ), 2 runs (113 atoms): 14,893 to 16,193 s each on 16 vCPUs (AMD EPYC, Intel Xeon).", "starts for a second search with the learned potential PET-MAD and D3(BJ), 2 runs (113 atoms): 490 to 620 s each on 8 vCPUs (AMD EPYC).", "searches for saddles and their ends with a learned potential, and not DFT, 2 runs (113 atoms): 251 to 438 s each on one shared H100.", "first guesses at the step's saddles with the learned potential PET-MAD and D3(BJ) (113 atoms): 495 s on 16 vCPUs (AMD EPYC).", "relaxations with a learned potential, and not DFT (104 atoms): 30 s on one shared H100.", "checks of the proposed structures with the learned potential PET-MAD and D3(BJ) (113 atoms): 69 s on 8 vCPUs (AMD EPYC).", "rev-vdW-DF2 single point in VASP, after a rough start in RPBE, 9 runs (104 to 113 atoms): 109 to 205 s each on 16 vCPUs (AMD EPYC, Intel Xeon).", "RPBE single point in VASP, after a rough start in RPBE, 9 runs (104 to 113 atoms): 84 to 194 s each on 16 vCPUs (AMD EPYC, Intel Xeon).", "HSE06-D3(BJ) single point in VASP, after a rough start in RPBE, 9 runs (104 to 113 atoms): 141 to 295 s each on 32 vCPUs (AMD EPYC, Intel Xeon).", "rev-vdW-DF2 single point of a molecule in VASP, after a rough start in RPBE, 3 runs (3 to 9 atoms): 38 to 61 s each on 8 vCPUs (AMD EPYC, Intel Xeon).", "RPBE single point of a molecule in VASP, after a rough start in RPBE, 3 runs (3 to 9 atoms): 19 to 34 s each on 8 vCPUs (AMD EPYC, Intel Xeon).", "HSE06-D3(BJ) single point of a molecule in VASP, after a rough start in RPBE, 3 runs (3 to 9 atoms): 25 to 50 s each on 8 vCPUs (AMD EPYC, Intel Xeon).", "r²SCAN+rVV10 force constants by finite differences in VASP, 8 runs (104 to 113 atoms): 2,419 to 6,862 s each on 32 vCPUs (AMD EPYC, Intel Xeon).", "r²SCAN+rVV10 force constants by finite differences in VASP, 3 runs (3 to 9 atoms): 425 to 2,004 s each on 8 vCPUs (AMD EPYC, Intel Xeon).", "r²SCAN+rVV10 search for saddles and their ends in VASP, with the learned potential PET-MAD choosing the steps (113 atoms): 10,119 s on 32 vCPUs (AMD EPYC)."]}